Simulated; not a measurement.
{"formula": "TiTaTe4", "space_group": "P2/m", "property": "relaxed structure and formation energy", "method": {"name": "r²SCAN+rVV10", "program": "dft", "known_error": "On layered crystals in our tests, it missed measured formation enthalpies by 0.08 eV per atom and volumes by 1.9% on average. Its competing phases and elements may have used any of our builds. Put on one zero, their energies agreed within 0.13 meV per atom in nine of ten, but about one magnetic run in fifty ended in another state."}, "notes": ["A learned potential took the relaxation's first steps, and DFT finished it. No distortion of lower symmetry was looked for, except any that an order of spins or orbitals brings, so the crystal may be unstable against one.", "The values with spin–orbit coupling rest on a further run, with no atom moved. All the others leave it out.", "The hull is built from a list of measured and predicted phases of these elements, in the same method. Most of those were relaxed by a learned potential and then loosely by DFT, which in a few left the potential's cell as it was.", "In our tests the cohesive energies of 22 transition metals missed by 0.4 eV per atom on average, and a compound carries its elements' errors in proportion.", "The states at the Fermi level are averaged over about 0.1 eV.", "A label such as Te1 counts that element's sites, in the structure's order.", "The formation energy is relative to ω-Ti (lower in r²SCAN+rVV10 than its usual form), bcc Ta and trigonal Te."], "values": {"formation_energy_eV_per_atom": -0.605, "energy_above_hull_meV_per_atom": 24, "cohesive_energy_eV_per_atom": 4.48, "band_gap_eV": 0.0, "states_at_fermi_level_per_eV_per_atom": 0.53, "unenhanced_sommerfeld_coefficient_mJ_per_K2_per_mol_of_atoms": 1.25, "density_g_per_cm3": 7.3, "volume_Å3_per_atom": 28.03, "magnetic_order": "none", "list_of_orders": [{"order": "spins opposed in all of the Ti–Ti pairs at 7.29 Å (0.2 μB on Ti)", "energy_meV_per_magnetic_atom": -1.2}, {"order": "no moments", "energy_meV_per_magnetic_atom": 0}], "formation_energy_with_spin_orbit_eV_per_atom": -0.601, "band_gap_with_spin_orbit_eV": 0.0, "states_at_fermi_level_with_spin_orbit_per_eV_per_atom": 0.54, "dimensions_of_bonding": 2, "is_polar": false, "nearest_neighbours_Å": {"Ti–Te": 2.77, "Ta–Te": 2.79}, "neighbours": {"Ti": "6 Te at 2.77 Å [TiTe₆ octahedron, angles 84 to 96°]", "Ta": "6 Te at 2.79 Å [TaTe₆ octahedron, angles 84 to 96°]", "Te1": "1 Ti at 2.77 Å and 2 Ta at 2.79 Å", "Te2": "2 Ti at 2.77 Å and 1 Ta at 2.79 Å"}, "shortest_distances_of_other_pairs_Å": {"Ti–Ti": 3.73, "Ta–Ta": 3.73, "Ti–Ta": 3.74}, "lowest_mixture_of_other_formulas": [{"formula": "TaTe2", "space_group": "C2/m", "share_of_atoms": 0.5, "formation_energy_eV_per_atom": -0.428, "structure_is_from": "the Materials Project"}, {"formula": "TiTe2", "space_group": "P-3m1", "share_of_atoms": 0.5, "formation_energy_eV_per_atom": -0.83, "structure_is_from": "the Materials Project"}], "energy_above_that_mixture_meV_per_atom": 24}, "structure": {"cell": {"a": 6.476, "b": 3.732, "c": 7.289, "beta": 107.3}, "sites": [["Ti", "1a", 0, 0, 0], ["Ta", "1e", 0.5, 0.5, 0], ["Te", "2m", 0.2458, 0, 0.747], ["Te", "2n", 0.2486, 0.5, 0.2507]], "relaxed_in": "r²SCAN+rVV10", "before_relaxation": {"source": "a calculated one from the Alexandria database", "space_group": "P2/m", "cell": {"a": 6.47, "b": 3.731, "c": 7.624, "beta": 106.77}, "sites": [["Ti", "1a", 0, 0, 0], ["Ta", "1e", 0.5, 0.5, 0], ["Te", "2m", 0.247, 0, 0.7549], ["Te", "2n", 0.2463, 0.5, 0.2426]]}}, "notes_on_the_results": {"notes": ["Through its 6 Te, Ti shares edges with 2 Ti and 4 Ta. Through its 6 Te, Ta shares edges with 4 Ti and 2 Ta.", "The strongest bonds, judged by their lengths, form layers, and the shortest contact between those is Te–Te at 4.03 Å.", "Another structure of this formula, one from the Materials Project in space group P-3m1, lies 5 meV per atom below the crystal. That structure has a formation energy of −0.610 eV per atom and 27.5 Å³ per atom, and is listed with 6 atoms in its primitive cell. On its own mesh of k-points, that structure's gap is zero in r²SCAN+rVV10.", "This is the lowest state found from ten collinear starts. The list's distances and energies, per Ti or Ta atom, are from rougher runs with fewer k-points, on the structure relaxed from parallel spins. With the two compared states relaxed and with the full k-points, none of them keeps its moments."]}, "run_times": {"relaxation_and_ground_state": ["The learned potential PET-MAD, first guess at the structure, which DFT may not use (6 atoms): 14 s on 4 vCPUs (AMD EPYC).", "r²SCAN+rVV10 single point, 8 runs (6 atoms): from 12 s (48 k-points, spin-polarised) to 15 s (200 k-points, light settings) on 4 vCPUs (Intel Xeon), summing to 1.8 min.", "r²SCAN+rVV10 single point, 10 runs (spin-polarised, light settings): from 8 s (6 atoms, 200 k-points) to 25 s (12 atoms, 120 k-points) on 16 vCPUs (Intel Xeon), summing to 2.4 min.", "r²SCAN+rVV10 relaxation, 6 runs: from 23 s (6 atoms, 540 k-points, 6 steps) to 44 s (12 atoms, 264 k-points, spin-polarised, 5 steps) on 16 vCPUs (Intel Xeon), summing to 3.5 min.", "r²SCAN+rVV10 single point with band energies (6 atoms, 270 k-points, bands at 366 k-points): 15 s on 16 vCPUs (Intel Xeon).", "r²SCAN+rVV10 single point with density of states (6 atoms, 128 k-points, 1,024-point k-mesh for the density of states): 5 s on 16 vCPUs (AMD EPYC).", "r²SCAN+rVV10+SOC single point with density of states (6 atoms, 128 k-points, 1,024-point k-mesh for the density of states): 36 s on 16 vCPUs (Intel Xeon).", "Together these used 1.9 vCPU-hours."]}}